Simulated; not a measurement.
{"formula": "Pu2TcIn", "space_group": "P4/mmm", "property": "relaxed structure and formation energy", "method": {"name": "r²SCAN", "program": "dft", "known_error": "On compounds of Pa to Cm in our tests, with or without rVV10, it missed over 50 measured formation enthalpies by 0.07 to 0.08 eV per atom and 147 volumes by 2.2% on average."}, "notes": ["A learned potential took the relaxation's first steps, and DFT finished it. No distortion of lower symmetry was looked for, except any that an order of spins or orbitals brings, so the crystal may be unstable against one.", "The values with spin–orbit coupling rest on a further run, with no atom moved and the spins started along c. All the others leave it out. With Pa to Cm we haven't tested the coupling's effect on the formation energy against measurement, and it can differ much between functionals and between programs.", "The hull is built from a list of measured and predicted phases of these elements, in the same method. Most of those were relaxed by a learned potential and then loosely by DFT, which in a few left the potential's cell as it was.", "In our tests the cohesive energies of 22 transition metals missed by 0.4 eV per atom on average, and a compound carries its elements' errors in proportion.", "In our tests the cohesive energies of Th to Cm missed by up to 1 eV per atom.", "The density takes Tc's mass number as 98.", "The density takes Pu's mass number as 244.", "The states at the Fermi level are averaged over about 0.1 eV.", "Our list of phases has no other structure of this formula, so none was compared.", "A partly filled 5f shell has several states in r²SCAN, and a calculation can end in one that is up to 0.1 eV per atom above the lowest, with another gap and another ranking of the magnetic orders. In our tests, r²SCAN's volumes for metals with moments on plutonium ran from 6% too small to 10% too large.", "The moments on plutonium are the spins alone, without the orbital moment, which opposes the spin and is usually as large or larger. The real moments on plutonium, and their order, may be quite different, and in many such metals they vanish. With five 5f electrons plutonium's real moment is about 1 μB at most, and with six it is zero, so a larger spin here doesn't mean a larger real moment.", "DFT can miss strong correlation in the 5f bands of plutonium, so the real states at the Fermi level may be quite different.", "r²SCAN can give a metal moments that are too large, or that the real one lacks, and can choose the wrong order."], "structure": {"cell": {"a": 3.196, "c": 8.917}, "sites": [["Pu", "2g", 0, 0, 0.2113], ["Tc", "1c", 0.5, 0.5, 0], ["In", "1d", 0.5, 0.5, 0.5]], "relaxed_in": "r²SCAN", "before_relaxation": {"source": "a calculated one from the Open Quantum Materials Database", "space_group": "P4/mmm", "cell": {"a": 3.208, "c": 8.728}, "sites": [["Pu", "2g", 0, 0, 0.2079], ["Tc", "1c", 0.5, 0.5, 0], ["In", "1d", 0.5, 0.5, 0.5]]}}, "values": {"formation_energy_eV_per_atom": -0.226, "energy_above_hull_meV_per_atom": 77, "cohesive_energy_eV_per_atom": 4.01, "band_gap_eV": 0.0, "states_at_fermi_level_per_eV_per_atom": 1.19, "unenhanced_sommerfeld_coefficient_mJ_per_K2_per_mol_of_atoms": 2.8, "density_g_per_cm3": 12.78, "volume_Å3_per_atom": 22.77, "magnetic_order": "antiferromagnetic", "kind_of_order_is_decided_in_this_method": true, "net_moment_μB_per_formula_unit": 0.0, "formation_energy_with_spin_orbit_eV_per_atom": -0.245, "band_gap_with_spin_orbit_eV": 0.0, "states_at_fermi_level_with_spin_orbit_per_eV_per_atom": 1.15, "dimensions_of_bonding": 3, "is_polar": false, "nearest_neighbours_Å": {"Pu–Tc": 2.94, "In–In": 3.2}, "neighbours": {"Pu": "4 Tc at 2.94 Å, 4 Pu at 3.20 Å and 4 In at 3.43 Å", "Tc": "8 Pu at 2.94 Å and 4 Tc at 3.20 Å [cuboctahedron]", "In": "4 In at 3.20 Å and 8 Pu at 3.43 Å [cuboctahedron]"}, "lowest_mixture_of_other_formulas": [{"formula": "Pu3In", "space_group": "Pm-3m", "share_of_atoms": 0.571, "formation_energy_eV_per_atom": -0.39, "structure_is_from": "the Materials Project"}, {"formula": "Tc", "share_of_atoms": 0.25}, {"formula": "Pu2In3", "space_group": "Cmmm", "share_of_atoms": 0.179, "formation_energy_eV_per_atom": -0.449, "structure_is_by_analogy": true}], "energy_above_that_mixture_meV_per_atom": 77}, "notes_on_the_results": {"notes": ["The formation energy is relative to distorted δ-Pu (not its usual form, antiferromagnetic in r²SCAN, unlike the real metal), hcp Tc and tetragonal In.", "Technetium and plutonium have no stable isotopes, so this crystal is radioactive."]}, "run_times": {"relaxation_and_ground_state": ["The learned potential PET-OMat, first guess at the structure, which DFT may not use (4 atoms): 9 s on 4 vCPUs (Intel Xeon).", "r²SCAN single point, 16 runs (spin-polarised): from 6 s (4 atoms, 100 k-points) to 74 s (8 atoms, 288 k-points, light settings) on 4 vCPUs, summing to 9.5 min.", "r²SCAN single point (8 atoms, 1,156 k-points, spin-polarised): 87 s on 16 vCPUs (Intel Xeon).", "r²SCAN relaxation (4 atoms, 384 k-points, spin-polarised, 6 steps): 1.9 min on 4 vCPUs (Intel Xeon).", "r²SCAN relaxation, 4 runs (spin-polarised): from 59 s (4 atoms, 2,312 k-points, 5 steps) to 2.3 min (8 atoms, 216 k-points, 9 steps) on 16 vCPUs (Intel Xeon), summing to 5.8 min.", "r²SCAN single point with band energies (8 atoms, 1,156 k-points, bands at 151 k-points, spin-polarised): 96 s on 16 vCPUs (Intel Xeon).", "r²SCAN single point with density of states (8 atoms, 98 k-points, 784-point k-mesh for the density of states, spin-polarised): 26 s on 16 vCPUs (Intel Xeon).", "r²SCAN+SOC single point with density of states (8 atoms, 98 k-points, 784-point k-mesh for the density of states): 3.1 min on 16 vCPUs (Intel Xeon).", "Together these used 4.1 vCPU-hours."]}}